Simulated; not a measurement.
{"formula": "Ti3NbC2P2", "space_group": "P3m1", "property": "optical response and colour of a metal", "method": {"name": "r²SCAN", "program": "dft", "known_error": "In our tests on 21 metals, its reflectance near 633 nm missed the measured one by 4 percentage points in the median, but by 19 to 28 in copper, TiN and AuAl₂, and in an earlier test by 38 in VN."}, "notes": ["The spectrum is that of independent particles, without local fields or spin–orbit coupling. The free electrons' damping isn't calculated, but taken as 0.1 eV. The transitions between bands are smeared by 0.1 eV, and their lifetimes, which would smooth peaks and dips, are left out.", "A reflectance is a flat surface's at normal incidence, and the colour is that of its mirror reflection in daylight. They and ε are means over polarisations. The film is free-standing and has that mean ε, and the sunlight is AM1.5G. The sphere is far smaller than the wavelength, and a value for a range is a mean over photon energy.", "The lowest plasmon is taken as the first energy at which ε₁ rises through zero with an ε₂ under 2, or under 5 if that zero is sharp. The strongest peak of energy loss can lie far higher. Over 8 eV ε₁ often grazes zero, so the plasmon can be many eV wide, and another zero could have counted. Its energy hasn't been tested against measurement."], "structure": {"cell": {"a": 3.216, "c": 11.463}, "sites": [["Ti", "1a", 0, 0, 0], ["Ti", "1a", 0, 0, 0.2928], ["Ti", "1b", "1/3", "2/3", 0.4943], ["Nb", "1b", "1/3", "2/3", 0.7943], ["C", "1c", "2/3", "1/3", 0.3936], ["C", "1c", "2/3", "1/3", 0.9024], ["P", "1a", 0, 0, 0.642], ["P", "1b", "1/3", "2/3", 0.1468]], "relaxed_in": "r²SCAN", "starting_structure": "a calculated one from the Open Quantum Materials Database"}, "values": {"unscreened_plasma_energy_of_free_electrons_eV": 3.13, "least_unscreened_plasma_energy_over_polarisations_eV": 2.64, "polarisation_of_plasmon_and_onset": "across c", "lowest_plasmon_eV": 21.22, "interband_onset_eV": null, "reflectance_percent": {"450 nm": 47, "550 nm": 48, "633 nm": 48, "650 nm": 48}, "permittivity_at_633_nm": {"ε1": 5.5, "ε2": 19}, "interband_ε2": {"0.5 eV": 47, "0.75 eV": 33, "1 eV": 30, "1.25 eV": 27, "1.5 eV": 24, "2 eV": 18, "3 eV": 16, "5 eV": 11}, "colour_CIELAB": {"L*": 75, "a*": -1, "b*": 1, "C*": 1}, "sunlight_absorbed_by_an_opaque_piece_percent": 47, "daylight_through_a_10_nm_film_percent": 24, "width_of_hyperbolic_range_eV": 0.0, "absorption_of_a_small_sphere_in_water_um2_per_um3": {"400 to 700 nm": 12, "700 to 1350 nm": 5.3}, "mean_interband_ε2_from_800_to_2500_nm": 30}, "ground_state": {"method": "r²SCAN", "program": "dft", "energy_above_hull_meV_per_atom": 8, "magnetic_order": "none"}, "notes_on_the_results": {"notes": ["The free electrons' plasma energy is 3.13 eV (3.3 across c and 2.6 along c). The plasmon is given for light polarised across c, where the crystal conducts best. That polarisation's ε₁ first rises through zero at 0.76 eV, but with an ε₂ of 33 that is too damped to count as a plasmon. The lowest zero that is sharp, or has little loss, is the plasmon at 21.22 eV.", "For light polarised across c, the ε₂ of the transitions between bands is already over 1 at 0.3 eV, the lowest energy that is looked at, so no onset is given. A clear window, in which it stays under 1 just above the plasmon, is looked for only where the plasmon lies under 5 eV.", "At 633 nm, by axis, ε is 6.3 + 15i across c and 3.7 + 27i along c. Depending on the polarisation, it reflects 43% across c and 56% along c, a contrast of 13 points.", "The absorption of a small sphere of it in water has no strong, clear peak between 0.5 and 5 eV, but rises to 45 μm² per μm³ by 5 eV. The sphere's plasmon needs ε₁ near −3.5 and a small ε₂.", "From 4.13 eV to 5.62 eV, ε₁ is negative for one polarisation and positive for another, and that is the widest of several such stretches. But to count as hyperbolic it has to be larger in size than ε₂ in both, and no such range is 0.05 eV wide. Within that stretch it comes nearest at 4.52 eV, where ε is −0.93 + 12i across c and 2.0 + 9.8i along c."]}, "run_times": {"this_property": ["r²SCAN single point with independent-particle optics (8 atoms, 784 k-points, 87 bands, k·p interpolation between the k-points): 65 s on 4 vCPUs (AMD EPYC)."]}}